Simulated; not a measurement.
{"property": "binding energies and charge levels of a defect pair", "host": "wurtzite GaN", "formula": "GaN", "space_group": "P6_3mc", "defect": "Ge on a site of Ga next to Mn on a site of Ga", "symbol": "Ge_Ga–Mn_Ga", "method": "The defects' values and the gaps are calculated by DFT, and not measured. The main ones are the hybrid HSE06's, with r²SCAN's beside them where those were obtained. The program is the DFT code, a plane-wave PAW code, at 420 eV, with one mean-value k-point in each supercell. In every functional the cell is held at r²SCAN's lattice, and the host's sites and the distances between them are r²SCAN's. At each charge r²SCAN relaxed many starts in the small cell (sites, bonds made or broken, spins and random moves), and the best of those in the main cell. HSE06 then relaxed the best few at the charges that might be stable, with further starts where a carrier might settle on one atom. Charged cells have Kumagai and Oba's correction (Phys. Rev. B 89, 195205), by our own code, with the static permittivity. Band edges are the perfect crystal's in the same functional, a hybrid's from a coarse mesh plus r²SCAN's change to a fine one, and they aren't shifted to the measured gap. As a check of the size, r²SCAN's lowest structures were relaxed again in the large cell. There is no spin–orbit coupling, dispersion term or vibrational energy. Each run's spin is collinear and fixed. Open shells with no net spin were tried only on dangling bonds in a covalent crystal, or where some moments had turned over by themselves. Holes on separate anions were mostly tried only with parallel spins, so their net spin is undecided.", "known_error": "Against 60 measured levels of pairs, most of them in Si and none a deep one in an oxide, this method's HSE06 missed by 0.09 eV on average and by at most 0.42, so close levels or spins may be in the wrong order, and 14 of the 60 came out metastable or at or beyond a band's edge. Against 18 measured binding energies HSE06 missed by 0.21 eV on average and by at most 0.74, nearly always binding too strongly. Other functionals' values weren't checked against measurements. Levels in wide-gap oxides and nitrides are probably less sure, since they move with the share of exact exchange. The large cell moved about 95% of r²SCAN's levels and bindings by 0.09 eV or less, though it tends to move a layered host's further. Searching 61 defects again, with three times the random moves, found a lower state in HSE06 for 5 of them, by 0.2 to 0.5 eV, and at 7 of 183 stable charges.", "definitions": "The two parts are nearest neighbours of their kinds of site, and an interstitial lies beside its partner or on an atom beside it. A binding energy is the separate parts' energy less the pair's, so it's positive where they attract. At a fixed charge the parts share it in the cheapest way that their counted states allow, which may leave a hole (h⁺) or an electron (e⁻) to the crystal. At a given Fermi level each has its own stable charge, and electrons come and go at that level. A neutral defect is the lowest of its neutral state and its charged ones with their carriers given to the crystal, at the band's edge or self-trapped. Each charge has the lowest sites, shape and spin that were found for it, so a level may join states on unlike sites. Levels are thermodynamic. Stable charges, structures and unlabelled values are HSE06's. A level at or just beyond an edge is of a localised state, and may lie inside the real gap, above all where HSE06's is too narrow. Another functional's values are for the same charges, from its own valence band, and may lie outside its own gap. They're left out where no such state was obtained in it, or its lowest isn't counted. A state isn't counted if a carrier has over 30% of its weight spread on the far half of the atoms, so shallow, hydrogen-like levels are missing, and such a donor or acceptor shows as charged across the gap. Nor is one in which the host breaks down at an extreme charge, by joining its anions with more holes than the parts bring or by further atoms leaving their sites, though most that have a milder charge's shape do count, as do most pairs with v_O at +2. Such states weren't searched in full. A state's energy is its cell's less the perfect cell's, with its electrons exchanged at the valence band's top and no reservoir for its atoms. Its nearest atoms are in Å from its middle. An atom's moment is the spin in its share of the cell, which can be a neighbour's dangling bond's. A small v is a vacancy.", "notes_with_values_in_HSE06_unless_they_name_another_method": [], "band_gap_eV": {"HSE06": 3.2, "r2SCAN": 2.35}, "binding_energies": {"at_fixed_charge": [{"reaction": "Ge_Ga(+1) + Mn_Ga(+1) → Ge_Ga–Mn_Ga(+2)", "binding_eV": {"HSE06": -0.31, "r2SCAN": -0.32, "r2SCAN_in_the_large_cell": -0.31}}, {"reaction": "Ge_Ga(+1) + Mn_Ga(0) → Ge_Ga–Mn_Ga(+1)", "binding_eV": {"HSE06": 0.11, "r2SCAN": 0.11, "r2SCAN_in_the_large_cell": 0.11}}, {"reaction": "Ge_Ga(+1) + Mn_Ga(-1) → Ge_Ga–Mn_Ga(0)", "binding_eV": {"HSE06": 0.53, "r2SCAN": 0.52, "r2SCAN_in_the_large_cell": 0.51}}], "by_fermi_level_in_HSE06": [{"fermi_level": "the valence band's top", "reaction": "Ge_Ga(+1) + Mn_Ga(+2) + e⁻ → Ge_Ga–Mn_Ga(+2)", "binding_eV": {"HSE06": -0.75}}, {"fermi_level": "mid-gap", "reaction": "Ge_Ga(+1) + Mn_Ga(0) + e⁻ → Ge_Ga–Mn_Ga(0)", "binding_eV": {"HSE06": 0.52}}, {"fermi_level": "the conduction band's bottom", "reaction": "Ge_Ga(+1) + Mn_Ga(-1) → Ge_Ga–Mn_Ga(0)", "binding_eV": {"HSE06": 0.53}}], "between_neutral_defects_in_HSE06": {"binding_eV": {"HSE06": 2.12}, "with_their_carriers_in_the_crystal": ["Ge_Ga(+1)"]}}, "stable_charges_in_HSE06": [2, 1, 0], "charge_transition_levels": [{"transition": "(+2/+1)", "above_valence_band_eV": {"HSE06": 0.44, "r2SCAN": 0.38, "r2SCAN_in_the_large_cell": 0.39}, "below_conduction_band_in_HSE06_eV": 2.76}, {"transition": "(+1/0)", "above_valence_band_eV": {"HSE06": 1.18, "r2SCAN": 1.01, "r2SCAN_in_the_large_cell": 1.01}, "below_conduction_band_in_HSE06_eV": 2.01}], "parts_alone": {"Ge_Ga": {"stable_charges_in_HSE06": [1], "charge_transition_levels": []}, "Mn_Ga": {"stable_charges_in_HSE06": [2, 1, 0, -1], "charge_transition_levels": [{"transition": "(+2/+1)", "above_valence_band_eV": {"HSE06": 0.44, "r2SCAN": 0.38, "r2SCAN_in_the_large_cell": 0.4}, "below_conduction_band_in_HSE06_eV": 2.76}, {"transition": "(+1/0)", "above_valence_band_eV": {"HSE06": 0.86, "r2SCAN": 0.81, "r2SCAN_in_the_large_cell": 0.8}, "below_conduction_band_in_HSE06_eV": 2.34}, {"transition": "(0/-1)", "above_valence_band_eV": {"HSE06": 1.6, "r2SCAN": 1.42, "r2SCAN_in_the_large_cell": 1.41}, "below_conduction_band_in_HSE06_eV": 1.6}]}}, "states": [{"method": "HSE06", "charge": 3, "stable_for_fermi_levels_eV": null, "net_spin_μB": 2, "structure": "One Ge lies on a 4-fold site of Ga, with 4 N at 1.86 to 1.94 Å. One Mn lies on a 4-fold site of Ga, with 4 N at 1.79 to 1.86 Å. Those two atoms are 3.20 Å apart. Its largest moments, in μB, are 2.21 on Mn.", "energy_eV": {"HSE06": -626.937}, "of_which_Kumagai_Oba_correction_eV": 1.522}, {"method": "HSE06", "charge": 2, "stable_for_fermi_levels_eV": [0.0, 0.44], "net_spin_μB": 3, "structure": "One Ge lies on a 4-fold site of Ga, with 4 N at 1.87 to 1.88 Å. One Mn lies on a 4-fold site of Ga, with 4 N at 1.86 to 2.01 Å. Those two atoms are 3.24 Å apart. Its largest moments, in μB, are 3.10 on Mn and -0.10 on N.", "energy_eV": {"HSE06": -627.113}, "of_which_Kumagai_Oba_correction_eV": 0.708, "nearest_atoms": ["Ge 0.80 1.40 0.00", "Mn -0.80 -1.40 0.00", "N 0.71 -2.29 -0.59", "N -0.81 -1.40 1.86", "N -2.32 -2.32 -0.58", "N -0.72 0.51 -0.60", "N 0.80 3.17 -0.61", "N 2.33 0.50 -0.61", "N 0.80 1.38 1.89"]}, {"method": "HSE06", "charge": 1, "stable_for_fermi_levels_eV": [0.44, 1.18], "net_spin_μB": 4, "structure": "One Ge lies on a 4-fold site of Ga, with 4 N at 1.85 to 1.89 Å. One Mn lies on a 4-fold site of Ga, with 4 N at 1.92 to 2.08 Å. Those two atoms are 3.24 Å apart. Its largest moments, in μB, are 3.79 on Mn.", "energy_eV": {"HSE06": -626.671}, "of_which_Kumagai_Oba_correction_eV": 0.198, "nearest_atoms": ["Ge -0.82 -1.40 0.00", "Mn 0.82 1.40 0.00", "N -0.87 0.35 -0.62", "N -2.36 -2.30 -0.61", "N 0.72 -2.28 -0.61", "N -0.81 -1.39 1.89", "N 0.81 1.39 1.92", "N 0.76 3.26 -0.60", "N 2.42 0.41 -0.60"]}, {"method": "HSE06", "charge": 0, "stable_for_fermi_levels_eV": [1.18, 3.2], "net_spin_μB": 5, "structure": "One Ge lies on a 4-fold site of Ga, with 4 N at 1.83 to 1.89 Å. One Mn lies on a 4-fold site of Ga, with 4 N at 2.06 to 2.11 Å. Those two atoms are 3.21 Å apart. Its largest moments, in μB, are 4.54 on Mn.", "energy_eV": {"HSE06": -625.486}, "of_which_Kumagai_Oba_correction_eV": 0, "nearest_atoms": ["Ge -0.81 -1.39 -0.01", "Mn 0.81 1.39 0.01", "N -0.90 0.33 -0.65", "N 0.74 -2.27 -0.61", "N -2.34 -2.30 -0.61", "N -0.80 -1.39 1.88", "N 0.80 3.33 -0.67", "N 2.49 0.40 -0.67", "N 0.80 1.37 2.07"]}], "search": {"charges_tried": [-1, 0, 1, 2, 3, 4, 5], "r2SCAN_relaxations_in_the_small_cell": 364, "r2SCAN_relaxations_in_the_main_cell": 21, "HSE06_relaxations": 8}, "host_crystal": {"lattice": "relaxed in r²SCAN", "primitive_cell_Å": ["3.1830 0.0000 0.0000", "-1.5915 2.7566 0.0000", "0.0000 0.0000 5.1833"], "atoms_Å": ["Ga 0.0000 1.8377 0.0001", "Ga 1.5915 0.9189 2.5917", "N 0.0000 1.8377 1.9530", "N 1.5915 0.9189 4.5447"], "static_permittivity_in_r2SCAN_xx_yy_zz": [9.6, 9.6, 10.6], "supercells": {"small": {"atoms": 72, "nearest_image_Å": 9.9}, "main": {"atoms": 156, "nearest_image_Å": 12.6, "matrix": [[3, -1, 1], [-2, -3, 2], [1, -2, -2]], "k_point": [0.23, 0.27, 0.25]}, "large": {"atoms": 312, "nearest_image_Å": 16.4}}}, "run_times": ["search of many r²SCAN relaxations, four at a time, in the small cell, 10 runs (72 atoms): 676 to 2,180 s each on 16 vCPUs (AMD EPYC).", "r²SCAN relaxation, in the main cell, 26 runs: 49 to 398 s each on 8 vCPUs (AMD EPYC).", "HSE06 band edges, in the primitive cell (4 atoms): 11 s on 32 vCPUs (AMD EPYC).", "r²SCAN band edges, in the primitive cell, 2 runs (4 atoms): 6 to 9 s each on 32 vCPUs (AMD EPYC).", "HSE06 relaxation, in the main cell, 9 runs: 6 to 34 s each on one H100.", "r²SCAN relaxation, in the large cell: 58 s on 32 vCPUs (AMD EPYC).", "r²SCAN relaxation, in the large cell, 4 runs: 8 to 11 s each on one H100."]}